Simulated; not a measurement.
{"formula": "Rb4FeTeCl12", "space_group": "P4/mmm", "property": "electric field gradients and quadrupole couplings", "method": {"name": "r²SCAN+U+rVV10 (U = 2.5 eV on Fe)", "program": "dft", "known_error": "In our tests on 74 crystals, none a known magnet or with a U, 83 quadrupole couplings lay typically 10% from the measured ones, but small ones can be far off, and in four salts with nearly degenerate d orbitals Fe's Mössbauer splittings were mostly 1.6 to 3 times too large."}, "notes": ["The gradients are for atoms at rest. Vzz is the tensor's principal value of largest size. A coupling is the size of eQVzz/h, for the isotope's tabulated quadrupole moment Q (Stone, IAEA, INDC(NDS)-0833, 2021). A site's number counts its element's sites in the structure's order.", "Spin–orbit coupling is left out, which can move the gradients at and beside Te. In our tests it moved some heavy elements' by next to nothing, and Bi's in Bi₂Se₃ by over half.", "The gradients are those of the magnetic state, whose order, uneven filling of the orbitals or slight distortion can give a site a gradient or an asymmetry that the structure's symmetry forbids. Where it makes a site's atoms differ, the largest is given. An NQR line leaves out the hyperfine field of that order, which would split it.", "The remaining notes are on the crystal's structure and ground state.", "r²SCAN+U+rVV10 can choose the wrong magnetic order, or give one to a crystal that really has none."], "caution": "Some of these results are doubtful; see the notes after them.", "values": {"sites": {"Rb": {"Vzz_1e21_V_per_m2": -1.38, "asymmetry": 0.31, "isotope": "87Rb", "quadrupole_coupling_size_MHz": 4.46, "highest_NQR_line_MHz": 2.26}, "Fe": {"Vzz_1e21_V_per_m2": -0.73, "asymmetry": 0.0}, "Te": {"Vzz_1e21_V_per_m2": 0.82, "asymmetry": 0.0}, "Cl1": {"Vzz_1e21_V_per_m2": 10.2, "asymmetry": 0.0, "Vzz_axis": "along c (towards a neighbouring Fe)", "isotope": "35Cl", "quadrupole_coupling_size_MHz": 20.1, "highest_NQR_line_MHz": 10.1}, "Cl2": {"Vzz_1e21_V_per_m2": 21.0, "asymmetry": 0.0, "Vzz_axis": "along c (towards a neighbouring Te)", "isotope": "35Cl", "quadrupole_coupling_size_MHz": 41.5, "highest_NQR_line_MHz": 20.7}, "Cl3": {"Vzz_1e21_V_per_m2": 12.7, "asymmetry": 0.0, "Vzz_axis": "at right angles to c (towards a neighbouring Fe)", "isotope": "35Cl", "quadrupole_coupling_size_MHz": 25.1, "highest_NQR_line_MHz": 12.5}, "Cl4": {"Vzz_1e21_V_per_m2": 21.8, "asymmetry": 0.0, "Vzz_axis": "at right angles to c (towards a neighbouring Te)", "isotope": "35Cl", "quadrupole_coupling_size_MHz": 43.0, "highest_NQR_line_MHz": 21.5}}}, "structure": {"cell": {"a": 6.992, "c": 10.069}, "sites": [["Rb", "4i", 0, 0.5, 0.2288], ["Fe", "1a", 0, 0, 0], ["Te", "1d", 0.5, 0.5, 0.5], ["Cl", "2g", 0, 0, 0.2382], ["Cl", "2h", 0.5, 0.5, 0.253], ["Cl", "4j", 0.2403, 0.2403, 0], ["Cl", "4k", 0.2497, 0.2497, 0.5]], "relaxed_in": "r²SCAN+U+rVV10 (U = 2.5 eV on Fe)", "starting_structure": "a guess, made by putting other elements into another crystal's structure, and relaxing or resizing it with learned potentials"}, "ground_state": {"method": "r²SCAN+U+rVV10", "program": "dft", "energy_above_hull_meV_per_atom": 11, "magnetic_order": "ferromagnetic"}, "notes_on_the_results": {"notes": ["By Löwdin's projections, Cl2's p orbital along the axis of Vzz holds 1.54 electrons, and the two across it 1.94 each on average; Cl3's p orbital along the axis of Vzz holds 1.73 electrons, and the two across it 1.94 each on average; Cl4's p orbital along the axis of Vzz holds 1.53 electrons, and the two across it 1.94 each on average. These counts move charge from anions to cations, so they compare only between sites with like neighbours, and to about 0.03 electron. In our tests such counts followed large changes of a gradient, but not always those of about 10%.", "At Rb, Fe and Te, a coarser mesh of k-points may change the gradient by up to a quarter, or by 0.04 × 10²¹ V/m² where it is small.", "The remaining notes are on the crystal's structure and ground state.", "The electrons with a U may settle in several states, and this is the lowest that a search found in this cell.", "The crystal comes out as a metal with its U, which suits insulators: a U favours moments, and an order of charges or orbitals that would open a gap can be missed."]}, "run_times": {"this_property": ["r²SCAN+U+rVV10 single point with electric field gradients, 2 runs (18 atoms, spin-polarised): 58 s (245 k-points) and 82 s (392 k-points) on 16 vCPUs (Intel Xeon).", "r²SCAN+U+rVV10 single point (18 atoms, 512 k-points, spin-polarised): 2.2 min on 16 vCPUs (Intel Xeon).", "Together these used 73 vCPU-minutes."]}}